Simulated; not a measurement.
{"formula": "Ca16Mg12Ga", "space_group": "Cm", "property": "orbital make-up of the electronic states", "method": {"name": "r²SCAN, with Löwdin's projections of the states", "program": "our DFT code", "known_error": "In our tests on 61 crystals, our DFT code and VASP agreed within 0.05 eV on a centre and 1 point on a share nine times in ten, but another choice of orbitals often changes a share by 10 to 60% of itself, and typically moves a centre by 0.1 eV, or by 0.3 for an early metal's d and 0.7 for a metal's p."}, "notes": ["Our DFT code projects the states on free atoms' orbitals, made orthogonal by Löwdin's method, and our own script averages over energy, so counts and shares are approximate.", "A shell's centre is the mean energy of the middle 80% of its filled states, over all its element's atoms, and its marks are the means around their 10% and 90% points. Its count includes its share of the bonds, so a formally empty shell has one too.", "Energies are from the Fermi level, and states are counted down to −17 eV. A shell may have gaps between its marks, so its centre is a mean and needn't be a level. Weight in a distant band can pull a mark far out, and the centre too.", "Densities of states are of both spins, and are converged to about 5%, except beside narrow peaks and in dips. Those at the Fermi level are averaged over about 0.1 eV, so beside a steep edge they take in its tail.", "The empty d shell of Ca is projected on for the shares, and not for the counts.", "The d shell of Ca is wide enough to take in part of the neighbours' states, so its weight at the Fermi level can be too high."], "caution": "Some of these results are doubtful; see the notes after them.", "structure": {"cell": {"a": 12.346, "b": 17.06, "c": 10.693, "beta": 123.97}, "sites": [["Ca", "2a", 0, 0, 0], ["Ca", "2a", 0.0172, 0, 0.3537], ["Ca", "2a", 0.2992, 0, 0.0365], ["Ca", "2a", 0.4074, 0, 0.658], ["Ca", "4b", 0.0322, 0.3037, 0.6526], ["Ca", "4b", 0.0538, 0.385, 0.3631], ["Ca", "4b", 0.2077, 0.2057, 0.0222], ["Ca", "4b", 0.3285, 0.3237, 0.3439], ["Ca", "4b", 0.3552, 0.3461, 0.7493], ["Ca", "4b", 0.4446, 0.1483, 0.9326], ["Mg", "2a", 0.6519, 0, 0.1672], ["Mg", "2a", 0.8402, 0, 0.5381], ["Mg", "4b", 0.1044, 0.0945, 0.6967], ["Mg", "4b", 0.1929, 0.1876, 0.5148], ["Mg", "4b", 0.2351, 0.4103, 0.9727], ["Mg", "4b", 0.2591, 0.0951, 0.3156], ["Mg", "4b", 0.5008, 0.3109, 0.1585], ["Ga", "2a", 0.683, 0, 0.6862]], "relaxed_in": "r²SCAN", "starting_structure": "a calculated one from the Alexandria database"}, "values": {"filled_shells": {"Ga 4s": {"electrons_per_atom": 1.8, "centre_eV": -5.74, "lower_mark_eV": -6.4, "upper_mark_eV": -2.4}, "Ga 4p": {"electrons_per_atom": 3.8, "centre_eV": -1.42, "lower_mark_eV": -3.2, "upper_mark_eV": -0.3}}, "states_at_the_fermi_level_per_eV_per_atom": 0.78, "mean_states_per_eV_per_atom_in_ranges_from_the_fermi_level": {"−1.5 to 0 eV": 0.61, "−0.3 to 0 eV": 0.71, "0 to 0.3 eV": 0.81, "0 to 1.5 eV": 0.95}, "shares_at_the_fermi_level_percent": {"Ca 3d": 55, "Ga 4p": 3, "the rest": 42}, "states_at_the_fermi_level_per_eV_per_atom_of_its_element": {"Ca 3d": 0.77, "Ga 4s": 0.026, "Ga 4p": 0.66}}, "ground_state": {"method": "r²SCAN", "program": "our DFT code", "energy_above_hull_meV_per_atom": 70, "magnetic_order": "none"}, "notes_on_the_results": {"notes": ["Within 1.5 eV of the Fermi level the density of states, per eV and atom and averaged over about 0.1 eV, is highest (1.12) at +1.00 eV. Within 1.5 eV of the Fermi level it is lowest (0.46) at the lower end of that range.", "The rest of the states lies in shells that aren't named, such as most elements' outer s, or in no orbital, as between the atoms. At the Fermi level it is so large that the named shells are a poor description. Most metals' empty p shells aren't projected on, so their neighbours' counts and shares take in part of that weight."]}, "run_times": {"this_property": ["Our DFT code, r²SCAN single point with density of states, 2 runs (29 atoms, 4×4×4 k-mesh, 8×8×8 k-mesh for the density of states): 5.5 to 14 min each on 16 vCPUs.", "Of these, the runs added for the analysis of the shells (methods run: r²SCAN) used 3.8 vCPU-hours.", "Of these, the runs added for the analysis of the Fermi level (methods run: r²SCAN) used 89 vCPU-minutes.", "A calculation may also rest on runs that weren't added for it."]}}